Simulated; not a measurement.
{"formula": "Rb3Y2SbTe6", "space_group": "C2/m", "property": "Bader charges", "method": {"name": "r²SCAN+rVV10, with Bader's analysis of the density", "program": "our DFT code", "known_error": "In our tests on over 100 crystals, our DFT code's and VASP's mean charges of an element differed by 0.01 e in the median, and by about 0.3 e at most, in perchlorates, where our DFT code's match a calculation with all the electrons."}, "notes": ["A Bader charge is not an oxidation state: in a salt it's usually smaller, and in an alloy it also counts how the atoms share the space.", "Our own script averages the atoms' charges, and gives any maximum of the density on a bond between two like atoms of a non-metal or metalloid to those atoms.", "The values leave out spin–orbit coupling.", "The remaining notes are on the crystal's structure and ground state.", "The gap in r²SCAN+rVV10 is typically 20 to 30% too narrow, by our tests.", "With spin–orbit coupling a gap in r²SCAN+rVV10 is usually too narrow, so it needn't be nearer the real one than the gap without."], "values": {"mean_charges_e": {"Rb": 0.77, "Y": 1.88, "Sb": 0.77, "Te": -1.14}, "mean_basin_volumes_Å3": {"Rb": 29.8, "Y": 16.8, "Sb": 25.1, "Te": 49.1}}, "structure": {"cell": {"a": 7.797, "b": 13.504, "c": 8.804, "beta": 107.17}, "sites": [["Rb", "2a", 0, 0, 0], ["Rb", "4g", 0, 0.3331, 0], ["Y", "4h", 0, 0.1666, 0.5], ["Sb", "2d", 0, 0.5, 0.5], ["Te", "4i", 0.235, 0, 0.7005], ["Te", "8j", 0.2327, 0.3341, 0.7003]], "relaxed_in": "r²SCAN+rVV10", "starting_structure": "a calculated one from the Alexandria database"}, "ground_state": {"method": "r²SCAN+rVV10", "program": "our DFT code", "energy_above_hull_meV_per_atom": 2, "magnetic_order": "none"}, "run_times": {"this_property": ["Our DFT code, r²SCAN+rVV10 single point with Bader charges (12 atoms, 100 k-points): 13 s on 16 vCPUs (AMD EPYC)."]}}